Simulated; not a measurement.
{"formula": "CuFeO2", "space_group": "R-3m", "property": "the optical frequencies, with the atoms that move in each", "method": {"name": "lattice dynamics at Γ, starting from the crystal as relaxed in AM05", "program": "VASP 6.6.1", "run_in": "AM05", "as_run": ["VASP calculated the vibrations at Γ from displacements in AM05, for the relaxed crystal, in its magnetic order and averaged over that order's domains."], "in_general": "The harmonic frequencies at the zone centre of the primitive cell are calculated in the ground state's own method and magnetic order, for a metal or an insulator. They leave out the longitudinal shift, anharmonicity and the rest of the zone, so they can't show that a crystal is stable. Against 15 or more crystals' measurements, r²SCAN's and HSE06's highest frequency was typically 2 or 3% off, more if soft. Our DFT code gives the force constants, or VASP the forces on displaced atoms, from which our own scripts take them. The scripts impose the crystal's symmetry and the acoustic sum rule, and find the modes.", "caveats": ["The ground state's runs didn't search the filling of the open d or f shell, so a state of lower energy, perhaps with a gap, may have been missed."]}, "notes": ["VASP calculated the vibrations at Γ from displacements in AM05, for the relaxed crystal, in its magnetic order and averaged over that order's domains."], "values": {"lowest_optical_vibration_at_Γ_in_cm⁻¹": 135, "highest_vibration_at_Γ_without_the_longitudinal_shift_in_cm⁻¹": 673}, "structure": {"cell": {"a": 2.774, "c": 17.301}, "sites": [["Cu", "3a", 0, 0, 0], ["Fe", "3b", 0, 0, 0.5], ["O", "6c", 0, 0, 0.107]], "relaxed_in": "AM05", "starting_structure": "a measured one from the Crystallography Open Database"}, "notes_on_the_results": {"notes": ["Optical vibrations at Γ in cm⁻¹, each with the element that has the largest share of its kinetic energy: 135 (×2, 58% Cu), 367 (51% Cu), 438 (×2, 100% O), 577 (×2, 69% O), 634 (100% O), 673 (78% O).", "Each element's frequency in cm⁻¹, if one of its atoms moved in every primitive cell, all in step, with the other atoms held, as a root mean square over sites and directions: Cu 203, Fe 342 and O 516. That leaves out the forces between an atom and its own copies, the nearest 2.8 Å away, so an atom that moved alone could be far faster. The root mean square of all the frequencies at Γ, with the three acoustic ones as zero, is 416 cm⁻¹."]}, "run_times": {"this_calculation": ["VASP, AM05 forces in one displaced cell for Γ phonons, 12 runs (4 atoms, 5,760 k-points, spin-polarised): 18 to 74 min each on 16 vCPUs, summing to 7.8 h."]}}